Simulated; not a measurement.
{"formula": "La5Ni6In11", "space_group": "Cmmm", "property": "orbital make-up of the electronic states", "method": {"name": "r²SCAN, with Löwdin's projections of the states", "program": "our DFT code", "known_error": "In our tests on 61 crystals, our DFT code and VASP agreed within 0.05 eV on a centre and 1 point on a share nine times in ten, but another choice of orbitals often changes a share by 10 to 60% of itself, and typically moves a centre by 0.1 eV, or by 0.3 for an early metal's d and 0.7 for a metal's p."}, "notes": ["Our DFT code projects the states on free atoms' orbitals, made orthogonal by Löwdin's method, and our own script averages over energy, so counts and shares are approximate.", "A shell's centre is the mean energy of the middle 80% of its filled states, over all its element's atoms, and its marks are the means around their 10% and 90% points. Its count includes its share of the bonds, so a formally empty shell has one too.", "Energies are from the Fermi level, and states are counted down to −12 eV, or −17 for La 5d, In 5s and In 5p. A shell may have gaps between its marks, so its centre is a mean and needn't be a level. Weight in a distant band can pull a mark far out, and the centre too.", "Densities of states are of both spins, and are converged to about 5%, except beside narrow peaks and in dips. Those at the Fermi level are averaged over about 0.1 eV, so beside a steep edge they take in its tail.", "The rest of the states lies in shells that aren't named, such as most elements' outer s, or in no orbital, as between the atoms. Most metals' empty p shells aren't projected on, so their neighbours' counts and shares take in part of that weight.", "The d shell of La is wide enough to take in part of the neighbours' states, so its weight in the filled states and at the Fermi level can be too high.", "The f shell of La is empty in the free atom, so its count is mixed in from other states, and its weight in the filled states and at the Fermi level depends much on the projection.", "These states are calculated without spin–orbit coupling, which would split In 5p."], "structure": {"cell": {"a": 14.73, "b": 14.703, "c": 4.462}, "sites": [["La", "2a", 0, 0, 0], ["La", "8q", 0.174, 0.362, 0.5], ["Ni", "4g", 0.4094, 0, 0], ["Ni", "8q", 0.1406, 0.0832, 0.5], ["In", "2c", 0.5, 0, 0.5], ["In", "4g", 0.2258, 0, 0], ["In", "4i", 0, 0.3376, 0], ["In", "4j", 0, 0.192, 0.5], ["In", "8p", 0.1538, 0.1901, 0]], "relaxed_in": "r²SCAN", "starting_structure": "a calculated one from the Materials Project"}, "values": {"filled_shells": {"La 5d": {"electrons_per_atom": 2.2, "centre_eV": -2.43, "lower_mark_eV": -6.1, "upper_mark_eV": -0.5}, "La 4f": {"electrons_per_atom": 0.2, "centre_eV": -1.55, "lower_mark_eV": -3.7, "upper_mark_eV": -0.4}, "Ni 3d": {"electrons_per_atom": 8.9, "centre_eV": -1.83, "lower_mark_eV": -2.7, "upper_mark_eV": -1.0}, "In 5s": {"electrons_per_atom": 1.1, "centre_eV": -5.89, "lower_mark_eV": -8.3, "upper_mark_eV": -2.5}, "In 5p": {"electrons_per_atom": 2.1, "centre_eV": -2.84, "lower_mark_eV": -6.7, "upper_mark_eV": -0.7}}, "states_at_the_fermi_level_per_eV_per_atom": 0.33, "mean_states_per_eV_per_atom_in_ranges_from_the_fermi_level": {"−1.5 to 0 eV": 0.78, "−0.3 to 0 eV": 0.43, "0 to 0.3 eV": 0.4, "0 to 1.5 eV": 0.6}, "shares_at_the_fermi_level_percent": {"Ni 3d": 30, "In 5p": 28, "La 5d": 27, "In 5s": 5, "La 4f": 3, "the rest": 7}, "states_at_the_fermi_level_per_eV_per_atom_of_its_element": {"La 5d": 0.39, "La 4f": 0.046, "Ni 3d": 0.37, "In 5s": 0.032, "In 5p": 0.19}}, "ground_state": {"method": "r²SCAN", "program": "our DFT code", "energy_above_hull_meV_per_atom": 0, "magnetic_order": "none"}, "notes_on_the_results": {"notes": ["Within 1.5 eV of the Fermi level the density of states, per eV and atom and averaged over about 0.1 eV, is highest (2.13) at the lower end of that range. Within 1.5 eV of the Fermi level it is lowest (0.33) at −0.05 eV."]}, "run_times": {"this_property": ["Our DFT code, r²SCAN single point with density of states (22 atoms, 128 k-points, 735-point k-mesh for the density of states): 1.8 min on 16 vCPUs (AMD EPYC)."]}}